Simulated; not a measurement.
{"formula": "SrSe", "space_group": "Fm-3m", "property": "the optical frequencies, with the atoms that move in each", "method": {"name": "lattice dynamics at Γ, starting from the crystal as relaxed in SCAN", "program": "VASP 6.6.1", "run_in": "SCAN", "as_run": ["VASP calculated the vibrations at Γ from displacements in SCAN, for the relaxed crystal."], "in_general": "The harmonic frequencies at the zone centre of the primitive cell are calculated in the ground state's own method and magnetic order, for a metal or an insulator. They leave out the longitudinal shift, anharmonicity and the rest of the zone, so they can't show that a crystal is stable. Against 15 or more crystals' measurements, r²SCAN's and HSE06's highest frequency was typically 2 or 3% off, more if soft. Our DFT code gives the force constants, or VASP the forces on displaced atoms, from which our own scripts take them. The scripts impose the crystal's symmetry and the acoustic sum rule, and find the modes."}, "notes": ["VASP calculated the vibrations at Γ from displacements in SCAN, for the relaxed crystal."], "structure": {"cell": {"a": 6.242}, "sites": [["Sr", "4a", 0, 0, 0], ["Se", "4b", 0.5, 0.5, 0.5]], "relaxed_in": "SCAN", "starting_structure": "a measured one from the Crystallography Open Database"}, "values": {"lowest_optical_vibration_at_Γ_in_cm⁻¹": 141, "highest_vibration_at_Γ_without_the_longitudinal_shift_in_cm⁻¹": 141}, "notes_on_the_results": {"notes": ["Optical vibrations at Γ in cm⁻¹: 141 (×3). Its kinetic energy is 53% Se and 47% Sr. In a polar crystal these are the transverse frequencies.", "Each element's frequency in cm⁻¹, if one of its atoms moved in every primitive cell, all in step, with the other atoms held, as a root mean square over sites and directions: Sr 97 and Se 102. The root mean square of all the frequencies at Γ, with the three acoustic ones as zero, is 99 cm⁻¹."]}, "run_times": {"this_calculation": ["VASP, SCAN forces in one displaced cell for Γ phonons, 2 runs (2 atoms, 5×5×5 k-mesh): 38 to 39 s each on 16 vCPUs (AMD EPYC)."]}}